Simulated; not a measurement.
{"formula": "MgZnMnF6", "space_group": "P-31c", "property": "effective masses", "method": {"name": "r²SCAN+U without spin–orbit coupling or phonons, as the bare bands' conductivity masses, averaged over each edge's carriers at 300 K", "program": "The DFT code and BoltzTraP2 26.3.1"}, "notes": ["A carrier's mass is the harmonic mean over directions.", "The distance to the next band is the least at one k-point, among the states within 0.1 eV of the edge.", "The moments are held in their order, which a real crystal may have lost at 300 K. Another order, even of nearly the same energy, can halve or double a heavy mass.", "Values are capped at 50 mₑ. A heavier mass is only rough, and the interpolation's noise can make it far too light.", "These masses can depend strongly on the U, and with the same U two codes differed by a quarter in one of our tests. Real carriers in such a crystal may hop as small polarons, which are left out.", "The remaining notes are on the crystal's structure and ground state.", "In our tests on five chlorides and bromides, the gap in r²SCAN with a U was up to 1.5 eV too narrow. We have tested no fluoride, whose gap may be several eV too narrow.", "r²SCAN+U can choose the wrong magnetic order, or give one to a crystal that really has none."], "caution": "Some of these results are doubtful; see the notes after them.", "values": {"electron_mass_mₑ": 0.53, "electron_masses_by_direction_mₑ": {"in the ab plane": 0.51, "along c": 0.56}, "electron_density_of_states_mass_mₑ": 0.53, "effective_density_of_conduction_states_at_300_K_per_cm3": 9.6e+18, "conduction_bottom_at": "Γ", "distance_to_the_next_conduction_band_of_its_spin_eV": 1.67, "hole_mass_mₑ": "over 50", "hole_masses_by_direction_mₑ": {"in the ab plane": 39, "along c": "over 50"}, "hole_density_of_states_mass_mₑ": 39, "effective_density_of_valence_states_at_300_K_per_cm3": 6.2e+21, "valence_top_at": "Γ", "distance_to_the_next_valence_band_of_its_spin_eV": 0.0}, "structure": {"cell": {"a": 5.161, "c": 9.139}, "sites": [["Mg", "2c", "1/3", "2/3", 0.25], ["Zn", "2d", "2/3", "1/3", 0.25], ["Mn", "2b", 0, 0, 0], ["F", "12i", 0.0067, 0.3462, 0.1329]], "relaxed_in": "r²SCAN+U (U = 1.7 eV on Mn)", "starting_structure": "a calculated one from the Alexandria database"}, "ground_state": {"method": "r²SCAN+U", "program": "dft", "energy_above_hull_meV_per_atom": 19, "magnetic_order": "antiferromagnetic", "kind_of_order_is_decided_in_this_method": false}, "notes_on_the_results": {"notes": ["Holes, whose edge lies at Γ: 39.2 mₑ in the ab plane and 350 along c, with a harmonic mean of 56. Their density-of-states mass, with all bands and valleys, is 39.3 mₑ. Two bands of one spin meet at the edge.", "The interpolation failed our checks on a uniform k-mesh of 320 points, so these masses are from one of 847, with any finer points near the band edges.", "The remaining notes are on the crystal's structure and ground state.", "The magnetic order is undecided, since the lowest states are too close to rank with confidence.", "The gap depends on the order: in r²SCAN+U and on the same k-points, another state, with a net moment of 5.0 μB per formula unit, has a gap that is 0.37 eV narrower."], "on_the_method": {"known_error": "We have no test on magnets or on bands as narrow as its holes', whose masses depend strongly on the functional and the U, and whose real carriers often hop as small polarons."}}, "run_times": {"this_property": ["r²SCAN+U single point with band energies, 10 runs (18 atoms, 196 k-points, spin-polarised): from 14 s (bands at 56 k-points) to 45 s (bands at 320 k-points) on 16 vCPUs (AMD EPYC), summing to 4.2 min.", "BoltzTraP2, band interpolation and Boltzmann transport, 2 runs (18 atoms, 6 bands): 5 s (147 irreducible k-points) and 16 s (379 irreducible k-points) on 4 vCPUs.", "Together these used 68 vCPU-minutes."]}}